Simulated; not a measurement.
{"formula": "C10H8CdClN3S", "space_group": "P-1", "property": "Bader charges", "method": {"name": "r²SCAN+rVV10, with Bader's analysis of the density", "program": "our DFT code", "known_error": "In our tests on over 100 crystals, our DFT code's and VASP's mean charges of an element differed by 0.01 e in the median, and by about 0.3 e at most, in perchlorates, where our DFT code's match a calculation with all the electrons."}, "notes": ["Sites are numbered by element in the order of the structure's list, and are given only where an element's atoms differ by 0.05 e or more.", "A Bader charge is not an oxidation state: in a salt it's usually smaller, and in an alloy it also counts how the atoms share the space.", "Our own script averages the atoms' charges, and gives any maximum of the density on a bond between two like atoms of a non-metal or metalloid to those atoms.", "The remaining notes are on the crystal's structure and ground state.", "The gap in r²SCAN+rVV10 is typically 20 to 30% too narrow, by our tests."], "structure": {"cell": {"a": 7.318, "b": 8.359, "c": 10.462, "alpha": 105.02, "beta": 98.21, "gamma": 111.93}, "sites": [["Cd", "2i", 0.1358, 0.4003, 0.0998], ["C", "2i", 0.1665, 0.4285, 0.4177], ["C", "2i", 0.2241, -0.0052, 0.4954], ["C", "2i", 0.236, 0.5035, 0.5615], ["C", "2i", 0.243, 0.0352, 0.9981], ["C", "2i", 0.2985, 0.0828, 0.6387], ["C", "2i", 0.3185, 0.0734, 0.4087], ["C", "2i", 0.4058, 0.6679, 0.6205], ["C", "2i", 0.4273, 0.6698, 0.3914], ["C", "2i", 0.47, 0.2471, 0.6959], ["C", "2i", 0.4936, 0.2427, 0.4635], ["N", "2i", 0.2557, 0.1797, 0.0588], ["N", "2i", 0.2577, 0.5074, 0.3361], ["N", "2i", 0.4541, 0.6607, 0.1577], ["H", "2i", 0.0311, 0.2995, 0.3671], ["H", "2i", 0.0897, 0.8646, 0.4528], ["H", "2i", 0.1569, 0.4324, 0.6243], ["H", "2i", 0.2205, 0.0214, 0.7065], ["H", "2i", 0.2596, 0.0068, 0.2982], ["H", "2i", 0.4307, 0.7459, 0.1096], ["H", "2i", 0.4662, 0.73, 0.7311], ["H", "2i", 0.4361, 0.3709, 0.8776], ["S", "2i", 0.2379, 0.838, 0.9153], ["Cl", "2i", 0.0639, 0.3715, 0.8457]], "relaxed_in": "r²SCAN+rVV10", "starting_structure": "a measured one from the Crystallography Open Database"}, "values": {"mean_charges_e": {"Cd": 1.23, "C": 0.19, "N": -1.3, "H": 0.17, "S": 0.15, "Cl": -0.69}, "charges_of_unlike_sites_e": {"C1": 0.59, "C2": -0.02, "C3": -0.03, "C4": 0.57, "C5": -0.02, "C6": -0.02, "C7": -0.04, "C8": 0.51, "C9": 0.35, "C10": 0.0, "N1": -1.41, "N2": -1.34, "N3": -1.16, "H1": 0.07, "H2": 0.06, "H3": 0.1, "H4": 0.07, "H5": 0.08, "H6": 0.42, "H7": 0.11, "H8": 0.42}, "mean_basin_volumes_Å3": {"Cd": 15.7, "C": 10.3, "N": 16.0, "H": 5.9, "S": 28.0, "Cl": 32.3}}, "ground_state": {"method": "r²SCAN+rVV10", "program": "our DFT code", "energy_above_hull_meV_per_atom": 213, "magnetic_order": "none"}, "run_times": {"this_property": ["Our DFT code, r²SCAN+rVV10 single point with Bader charges (48 atoms, 100 k-points): 32 s on 16 vCPUs (AMD EPYC)."]}}